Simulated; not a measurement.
{"formula": "Os2Si3", "space_group": "Pbcn", "property": "electric field gradients and quadrupole couplings", "method": {"name": "r²SCAN", "program": "dft", "known_error": "These runs use's own PAW data, which differ from the ground state's."}, "notes": ["The gradients are for atoms at rest. Vzz is the tensor's principal value of largest size. A coupling is the size of eQVzz/h, for the isotope's tabulated quadrupole moment Q (Stone, IAEA, INDC(NDS)-0833, 2021). A site's number counts its element's sites in the structure's order.", "Spin–orbit coupling is left out, which can move the gradients at and beside Os. In our tests it moved some heavy elements' by next to nothing, and Bi's in Bi₂Se₃ by over half.", "The remaining notes are on the crystal's structure and ground state.", "In an intermetallic compound, boride, carbide or silicide of a transition metal, the gap in r²SCAN can be too wide as well as too narrow."], "caution": "Some of these results are doubtful; see the notes after them.", "values": {"sites": {"Os1": {"Vzz_1e21_V_per_m2": 13.4, "asymmetry": 0.25, "Vzz_axis": "at 48° to its shortest bond (to Si)", "isotope": "189Os", "quadrupole_coupling_size_MHz": 279, "highest_NQR_line_MHz": 141}, "Os2": {"Vzz_1e21_V_per_m2": -24.4, "asymmetry": 0.63, "Vzz_axis": "along b", "isotope": "189Os", "quadrupole_coupling_size_MHz": 506, "highest_NQR_line_MHz": 270}, "Os3": {"Vzz_1e21_V_per_m2": 9.09, "asymmetry": 0.99, "isotope": "189Os", "quadrupole_coupling_size_MHz": 189, "highest_NQR_line_MHz": 109}, "Si1": {"Vzz_1e21_V_per_m2": -5.15, "asymmetry": 0.56}, "Si2": {"Vzz_1e21_V_per_m2": 8.3, "asymmetry": 0.75}, "Si3": {"Vzz_1e21_V_per_m2": -5.56, "asymmetry": 0.43}}}, "structure": {"cell": {"a": 11.188, "b": 8.963, "c": 5.591}, "sites": [["Os", "4c", 0, 0.0374, 0.25], ["Os", "4c", 0, 0.577, 0.25], ["Os", "8d", 0.2449, 0.1871, 0.2377], ["Si", "8d", 0.0742, 0.2048, 0.9427], ["Si", "8d", 0.1324, 0.3965, 0.397], ["Si", "8d", 0.1804, 0.0636, 0.5895]], "relaxed_in": "r²SCAN", "starting_structure": "a calculated one from the Materials Project"}, "ground_state": {"method": "r²SCAN", "program": "dft", "energy_above_hull_meV_per_atom": 0, "magnetic_order": "none"}, "notes_on_the_results": {"notes": ["By Löwdin's projections in the DFT code, Os1's d orbitals hold 7.29 electrons, and dxy + dx²−y² − (dxz + dyz)/2 − dz² is +0.01, with z along the axis of Vzz; Os2's d orbitals hold 7.31 electrons, and dxy + dx²−y² − (dxz + dyz)/2 − dz² is −0.06, with z along the axis of Vzz; Os3's d orbitals hold 7.26 electrons, and dxy + dx²−y² − (dxz + dyz)/2 − dz² is +0.01, with z along the axis of Vzz. These counts move charge from anions to cations, so they compare only between sites with like neighbours, and to about 0.03 electron. A positive imbalance makes Vzz more positive, but uneven p orbitals, which aren't counted, often outweigh it.", "We haven't compared a gradient at Os1, Os2 and Os3 with measurement, so the known error doesn't cover it.", "Where the asymmetry is near 1, Vzz's sign and axis say little.", "The remaining notes are on the crystal's structure and ground state.", "Learned potentials relaxed some other structures of this formula and put them higher, and DFT didn't calculate them, so one may still be lower."]}, "run_times": {"this_property": ["r²SCAN single point with electric field gradients (40 atoms, 90 k-points): 2.2 min on 4 vCPUs (Intel Xeon).", "r²SCAN single point (40 atoms, 90 k-points): 28 s on 16 vCPUs (AMD EPYC).", "Together these used 16 vCPU-minutes."]}}